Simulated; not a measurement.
{"formula": "YCo9Zn2", "space_group": "P4/mbm", "property": "magnetocrystalline anisotropy and orbital moments", "method": {"name": "r²SCAN with spin–orbit coupling, in the projected form, by second variation, summed by tetrahedra, without the spins' canting", "program": "dft", "known_error": "On 20 ferromagnetic metals in our tests, given their measured structures and orders, it had the measured easy direction for 16 and the anisotropy constant within a factor of two for 10, but another order can reverse its sign. r²SCAN has no unique form for spins that can tilt. On 60 random magnets with small cells, in the DFT code but with smearing, older PAW data and coarser k-meshes, the spin–orbit part in its multicollinear form, which we trust less, differed from the projected form's by a median of 21%, and had the other sign for 6."}, "notes": ["The anisotropy field is 2K/M, the magnetic hardness is √(K/μ₀M²), and the bound on the energy product is for a coercivity as large as that field.", "The anisotropy is for 0 K, and includes the dipolar energy. We haven't tested the orbital moments against measurements.", "An element's sites are numbered as they come in the structure.", "The remaining notes are on the crystal's structure and ground state.", "r²SCAN puts the magnetic metals Cr, Fe and Co too low in energy beside many of their compounds, so one that has been made can seem unstable, most of all where that element is among its competing phases.", "r²SCAN can give a metal moments that are too large, or that the real one lacks, and can choose the wrong order."], "values": {"anisotropy_constant_MJ_per_m3": 0.85, "anisotropy_energy_meV_per_magnetic_atom": 0.09, "easy_axis": "c", "direction_is_clear_of_the_k_point_error": true, "anisotropy_field_T": 1.9, "magnetic_hardness_parameter": 0.92, "bound_on_the_energy_product_kJ_per_m3": 250, "spin_magnetisation_T": 1.12, "orbital_moments_μB": {"spins along c": {"Y": -0.015, "Co1": 0.079, "Co2": 0.087, "Co3": 0.096}, "spins along a": {"Y": -0.022, "Co1": 0.076, "Co2": 0.094, "Co3": 0.087}}}, "structure": {"cell": {"a": 7.963, "c": 4.801}, "sites": [["Y", "2a", 0, 0, 0], ["Co", "2c", 0, 0.5, 0.5], ["Co", "8j", 0.0704, 0.2095, 0.5], ["Co", "8k", 0.1778, 0.6778, 0.2363], ["Zn", "4g", 0.382, 0.882, 0]], "relaxed_in": "r²SCAN", "starting_structure": "a calculated one from the Alexandria database"}, "ground_state": {"method": "r²SCAN", "program": "dft", "energy_above_hull_meV_per_atom": 59, "magnetic_order": "ferromagnetic"}, "notes_on_the_results": {"notes": ["Spin–orbit coupling is added to the collinear state by second variation. In r²SCAN the spin moments within atomic spheres are Y −0.26, Co1 1.89, Co2 1.90, Co3 1.75, Zn −0.05 μB.", "The easy axis is c. Spins at right angles to it, along a, cost 0.090 meV per magnetic atom more, so K = 0.85 MJ/m³, to within about 0.02 from the k-points and how they are summed.", "In meV per magnetic atom, the energy along a less that along c is made of +0.103 from spin–orbit coupling in second variation with smearing, +0.003 from removing the smearing and −0.016 from the dipolar fields between the atoms (without a sample's shape). Half the change in each element's spin–orbit energy is Y +0.001, Co +0.098, Zn +0.003. That splits what two elements cause together equally between them, and would add up to the first part if second order were exact.", "Orbital moments are means over a site's atoms, projected on orthogonalised (Löwdin) atomic orbitals, in second variation, and positive where parallel to the atom's spin.", "The dipolar part is summed over the spin density of the run without spin–orbit coupling. It leaves out each atom's field on itself, taking an atom to be all the points that lie nearest to it.", "In its projected form, r²SCAN sees the spin density only along the direction that is being tested, so a tilt of the spins away from that direction has no exchange field. Symmetry lets the spins cant when they lie along some of these directions. The projected form leaves out the energy of that canting, which can exceed the whole anisotropy, and reverse its sign.", "The finest k-mesh has 1,024 points. The directions' energies are summed on it by tetrahedra, which have no smearing but converge more slowly with the k-mesh. The density, the spin and orbital moments and the elements' shares have a Gaussian smearing of 0.1 eV. The PAW data and the cutoff, of 561 eV, are the defaults of the DFT code."]}, "run_times": {"this_property": ["r²SCAN single point (24 atoms, 128 k-points, spin-polarised): 83 s on 8 vCPUs (Intel Xeon).", "NumPy and SciPy, dipolar sum over the spin density: 20 s on 8 vCPUs (Intel Xeon).", "r²SCAN single point with force-theorem magnetic anisotropy, continued from the converged state (24 atoms, 128 k-points, 1,024-point k-mesh for the non-self-consistent bands, spin-polarised): 13 min on 8 vCPUs (Intel Xeon).", "Together these used 2.0 vCPU-hours."]}}